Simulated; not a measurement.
{"formula": "Co3OF5", "space_group": "P-1", "property": "electric field gradients and quadrupole couplings", "method": {"name": "r²SCAN+U (U = 2.3 eV on Co)", "program": "dft", "known_error": "In our tests on 74 crystals, none a known magnet or with a U, 83 quadrupole couplings lay typically 10% from the measured ones, but small ones can be far off, and in four salts with nearly degenerate d orbitals Fe's Mössbauer splittings were mostly 1.6 to 3 times too large."}, "notes": ["The gradients are for atoms at rest. Vzz is the tensor's principal value of largest size. A coupling is the size of eQVzz/h, for the isotope's tabulated quadrupole moment Q (Stone, IAEA, INDC(NDS)-0833, 2021). A site's number counts its element's sites in the structure's order.", "The gradients are those of the magnetic state, whose order, uneven filling of the orbitals or slight distortion can give a site a gradient or an asymmetry that the structure's symmetry forbids. Where it makes a site's atoms differ, the largest is given. An NQR line leaves out the hyperfine field of that order, which would split it.", "The remaining notes are on the crystal's structure and ground state.", "In our tests on five chlorides and bromides, the gap in r²SCAN with a U was up to 1.5 eV too narrow. We have tested no fluoride, whose gap may be several eV too narrow.", "r²SCAN+U can choose the wrong magnetic order, or give one to a crystal that really has none."], "caution": "Some of these results are doubtful; see the notes after them.", "structure": {"cell": {"a": 5.579, "b": 5.625, "c": 7.393, "alpha": 72.1, "beta": 72.54, "gamma": 69.96}, "sites": [["Co", "1a", 0, 0, 0], ["Co", "1b", 0, 0, 0.5], ["Co", "2i", 0.326, 0.327, 0.1728], ["Co", "2i", 0.3706, 0.2989, 0.6667], ["O", "2i", 0.3557, 0.9694, 0.3333], ["F", "2i", 0.0598, 0.6135, 0.6669], ["F", "2i", 0.1076, 0.1065, 0.6998], ["F", "2i", 0.2324, 0.2376, 0.9598], ["F", "2i", 0.3063, 0.6931, 0.003], ["F", "2i", 0.4293, 0.4371, 0.3717]], "relaxed_in": "r²SCAN+U (U = 2.3 eV on Co)", "starting_structure": "a calculated one from the Materials Project"}, "values": {"sites": {"Co1": {"Vzz_1e21_V_per_m2": -9.66, "asymmetry": 0.32, "Vzz_axis": "at 89° to its shortest bond (to F)", "isotope": "59Co", "quadrupole_coupling_size_MHz": 98.1, "highest_NQR_line_MHz": 20.8}, "Co2": {"Vzz_1e21_V_per_m2": -9.95, "asymmetry": 0.84, "Vzz_axis": "at 49° to its shortest bond (to O)", "isotope": "59Co", "quadrupole_coupling_size_MHz": 101, "highest_NQR_line_MHz": 20.0}, "Co3": {"Vzz_1e21_V_per_m2": -9.61, "asymmetry": 0.66, "Vzz_axis": "at 45° to its shortest bond (to O)", "isotope": "59Co", "quadrupole_coupling_size_MHz": 97.6, "highest_NQR_line_MHz": 20.0}, "Co4": {"Vzz_1e21_V_per_m2": 6.32, "asymmetry": 0.2, "Vzz_axis": "towards a neighbouring O", "isotope": "59Co", "quadrupole_coupling_size_MHz": 64.2, "highest_NQR_line_MHz": 13.7}, "O": {"Vzz_1e21_V_per_m2": -3.54, "asymmetry": 0.31, "isotope": "17O", "quadrupole_coupling_size_MHz": 2.19, "highest_NQR_line_MHz": 0.645}, "F1": {"Vzz_1e21_V_per_m2": -7.77, "asymmetry": 0.81}, "F2": {"Vzz_1e21_V_per_m2": -7.84, "asymmetry": 0.51}, "F3": {"Vzz_1e21_V_per_m2": -7.7, "asymmetry": 0.54}, "F4": {"Vzz_1e21_V_per_m2": -7.04, "asymmetry": 0.34}, "F5": {"Vzz_1e21_V_per_m2": -8.36, "asymmetry": 0.34}}}, "ground_state": {"method": "r²SCAN+U", "program": "dft", "energy_above_hull_meV_per_atom": 43, "magnetic_order": "ferrimagnetic", "kind_of_order_is_decided_in_this_method": false}, "notes_on_the_results": {"notes": ["By Löwdin's projections, Co1's d orbitals hold 7.19 electrons, and dxy + dx²−y² − (dxz + dyz)/2 − dz² is −0.36, with z along the axis of Vzz; Co2's d orbitals hold 7.18 electrons, and dxy + dx²−y² − (dxz + dyz)/2 − dz² is −0.34, with z along the axis of Vzz; Co3's d orbitals hold 7.18 electrons, and dxy + dx²−y² − (dxz + dyz)/2 − dz² is −0.29, with z along the axis of Vzz. These counts move charge from anions to cations, so they compare only between sites with like neighbours, and to about 0.03 electron. A positive imbalance makes Vzz more positive, but uneven p orbitals, which aren't counted, often outweigh it.", "Where the asymmetry is near 1, Vzz's sign and axis say little.", "The remaining notes are on the crystal's structure and ground state.", "The electrons with a U may settle in several states, and this is the lowest that a search found in this cell."]}, "run_times": {"this_property": ["r²SCAN+U single point with electric field gradients (18 atoms, 210 k-points, spin-polarised): 83 s on 16 vCPUs (AMD EPYC).", "r²SCAN+U single point (18 atoms, 210 k-points, spin-polarised): 89 s on 16 vCPUs (AMD EPYC).", "Together these used 46 vCPU-minutes."]}}